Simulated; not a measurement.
{"formula": "CoZr3S6", "space_group": "R-3", "property": "band gap", "method": {"name": "HSE06, without phonons or spin–orbit coupling", "program": "dft", "known_error": "In our tests HSE06 left no gap in two magnets that are measured to have one of about 1 eV or more."}, "notes": ["The calculation keeps the crystal's symmetry, so it could miss a gap that needs orbitals or charges to order, or atoms to pair.", "The remaining notes are on the crystal's structure and ground state.", "Without a U, r²SCAN can turn an insulating sulfide or selenide with moments into a metal, as r²SCAN did GaV₄S₈ in our tests, though most such metals had no gap in HSE06 either.", "r²SCAN can give a metal moments that are too large, or that the real one lacks, and can choose the wrong order.", "r²SCAN puts the magnetic metals Cr, Fe and Co too low in energy beside many of their compounds, so this crystal's energy above the hull may be too high."], "caution": "The crystal's structure or ground state is in some doubt; see the notes after the results.", "structure": {"cell": {"a": 6.27, "c": 17.457}, "sites": [["Co", "3a", 0, 0, 0], ["Zr", "3b", 0, 0, 0.5], ["Zr", "6c", 0, 0, 0.1711], ["S", "18f", 0.0044, 0.3275, 0.0801]], "relaxed_in": "r²SCAN", "starting_structure": "a guess, made by putting other elements into a known structure and scaling its cell"}, "values": {"band_gap_eV": 0.0}, "ground_state": {"method": "r²SCAN", "program": "dft", "energy_above_hull_meV_per_atom": 23, "band_gap_eV": 0.0, "magnetic_order": "ferromagnetic", "kind_of_order_is_decided_in_this_method": false}, "notes_on_the_results": {"notes": ["Neither spin has a gap at the Fermi level in HSE06.", "The remaining notes are on the crystal's structure and ground state.", "The magnetic order is undecided, since the lowest states are too close to rank with confidence."]}, "run_times": {"this_property": ["HSE06 single point with band energies, 2 runs (10 atoms, 98 k-points, bands at 5 k-points, spin-polarised): 66 to 72 s each on 16 vCPUs (AMD EPYC).", "PBEsol+U single point, 2 runs (10 atoms, 16 k-points, spin-polarised): 6 s each on 4 vCPUs (AMD EPYC).", "PBEsol+U search for the lowest filling of the orbitals (10 atoms, 16 k-points, spin-polarised, light settings): 7 s on 4 vCPUs (AMD EPYC).", "Together these used 38 vCPU-minutes."]}}